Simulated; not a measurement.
{"formula": "GeSi", "space_group": "P-6m2", "property": "large polarons", "method": {"name": "r²SCAN, by Fröhlich's model and Feynman's solution of it, from the band masses, the Born charges and the vibrations at Γ", "program": "dft", "known_error": "In our tests on six simple semiconductors and halides, the electrons' coupling lay within 20% of the value that follows from measurements in five (listed by Devreese, arXiv:cond-mat/0004497) and was half of it in CuCl (whose measured phonon we took from memory), and holes, edges of d or f bands and compounds of Pb, Bi or Po weren't tested."}, "notes": ["Masses are in electron masses, at the polar phonons' energy from each band edge, and α is the Fröhlich coupling. The model leaves out short-range forces, which can trap a carrier whatever its α.", "Here k is in the reciprocal vectors of the cell that is given."], "caution": "Some of these results are doubtful; see the notes after them.", "structure": {"cell": {"a": 3.907, "c": 6.454}, "sites": [["Ge", "2g", 0, 0, 0.191], ["Si", "2h", "1/3", "2/3", 0.3166]], "relaxed_in": "r²SCAN", "starting_structure": "a calculated one from the Alexandria database"}, "values": {"electron_frohlich_coupling": 0.0, "electron_polaron_binding_meV": 0.009, "electron_polaron_mass_m_e": 0.36, "hole_frohlich_coupling": 0.0, "hole_polaron_binding_meV": 0.008, "hole_polaron_mass_m_e": 0.34, "mean_longitudinal_polar_phonon_meV": 41}, "ground_state": {"method": "r²SCAN", "program": "dft", "energy_above_hull_meV_per_atom": 24, "magnetic_order": "none"}, "notes_on_the_results": {"notes": ["ε∞ is 12.80 and ε₀ is 12.8, and 1/ε∞ − 1/ε₀, as a mean over directions, is 0.0000198. The longitudinal polar modes that screen most lie between 38 and 49 meV.", "Electrons, at a point near k = (0.5, 0, 0.41): the conductivity mass is 0.36, and α uses ⟨√m⟩² = 0.45. Summed over the polar modes, α is 0.00, and with a mean phonon of 41 meV the length √(ħ/2mω) is 14.5 Å. The polaron is bound by 0.0095 meV, and its mass is 0.36. With the band's anisotropy, the coupling is taken to add to the polaron's mass as α = 0.00 would in a round band. By direction and band, the masses run from about 0.20 to 2.0 or more, so one mass stands for them only roughly. Another valley at M, 0.08 eV further from the gap, is left out.", "Holes, at Γ: the conductivity mass is 0.34, and α uses ⟨√m⟩² = 0.29, over 2 bands. Summed over the polar modes, α is 0.00, and with a mean phonon of 40 meV the length √(ħ/2mω) is 18.0 Å. The polaron is bound by 0.0083 meV, and its mass is 0.34. By direction and band, the masses run from about 0.083 to 0.54 or more, so one mass stands for them only roughly.", "With so narrow a calculated gap, ε∞ and a light band's mass can be far off, and the polarons' values with them.", "The remaining notes are on the crystal's structure and ground state.", "Another structure of this formula, one from the Materials Project in space group P2_1, lies 16 meV per atom below the crystal.", "At its size, the gap in r²SCAN is typically 20 to 40% too narrow, by our tests, and can be under half the real one."]}, "run_times": {"this_property": ["r²SCAN DFPT Γ-point phonons, permittivity and Born charges with their ground state (4 atoms, 320 k-points, 1,372-point k-mesh for the density and further k-points of its own for the field's response): 2.8 min on 4 vCPUs (Intel Xeon).", "r²SCAN single point with band energies, 6 runs (4 atoms, 320 k-points): from 4 s (bands at 1 k-point) to 9 s (bands at 5 k-points) on 4 vCPUs (Intel Xeon), summing to 35 s.", "Together these used 13 vCPU-minutes."]}}